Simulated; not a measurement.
{"formula": "Pb2CeF8", "space_group": "C2/m", "property": "electric field gradients and quadrupole couplings", "method": {"name": "r²SCAN+rVV10", "program": "dft", "known_error": "In our tests on 74 crystals, 83 quadrupole couplings of various elements lay typically 10% from the measured ones, and within 25% four times in five, though small ones can be far off."}, "notes": ["The gradients are for atoms at rest. Vzz is the tensor's principal value of largest size. A site's number counts its element's sites in the structure's order.", "Spin–orbit coupling is left out, which can move the gradients at and beside Pb and Ce. In our tests it moved some heavy elements' by next to nothing, and Bi's in Bi₂Se₃ by over half.", "We haven't compared a gradient at Pb with measurement, so the known error doesn't cover it."], "caution": "Some of these results are doubtful; see the notes after them.", "structure": {"cell": {"a": 14.485, "b": 4.054, "c": 5.678, "beta": 110.78}, "sites": [["Pb", "4i", 0.3192, 0, 0.3252], ["Ce", "2a", 0, 0, 0], ["F", "4i", 0.094, 0, 0.3999], ["F", "4i", 0.1459, 0, 0.9539], ["F", "4i", 0.2851, 0, 0.6996], ["F", "4i", 0.4835, 0, 0.1973]], "relaxed_in": "r²SCAN+rVV10", "starting_structure": "a calculated one from the Alexandria database"}, "values": {"sites": {"Pb": {"Vzz_1e21_V_per_m2": 14.6, "asymmetry": 0.75}, "Ce": {"Vzz_1e21_V_per_m2": 10.0, "asymmetry": 0.64, "Vzz_axis": "along b"}, "F1": {"Vzz_1e21_V_per_m2": 4.23, "asymmetry": 0.56}, "F2": {"Vzz_1e21_V_per_m2": 3.83, "asymmetry": 0.43}, "F3": {"Vzz_1e21_V_per_m2": -3.15, "asymmetry": 0.55}, "F4": {"Vzz_1e21_V_per_m2": 3.52, "asymmetry": 0.87}}}, "ground_state": {"method": "r²SCAN+rVV10", "program": "dft", "energy_above_hull_meV_per_atom": 0, "magnetic_order": "none"}, "notes_on_the_results": {"notes": ["Where the asymmetry is near 1, Vzz's sign and axis say little.", "The remaining notes are on the crystal's structure and ground state.", "Spin–orbit coupling narrows the gap in r²SCAN+rVV10 little, if at all. In our tests on such compounds of Pb, Bi or Po, that gap was typically 20 to 30% narrower than HSE06's, which may itself be too wide."]}, "run_times": {"this_property": ["r²SCAN+rVV10 single point with electric field gradients (11 atoms, 243 k-points): 21 s on 16 vCPUs (Intel Xeon)."]}}